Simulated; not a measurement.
{"formula": "SiP2", "space_group": "Pa-3", "property": "the band gap in the modified Becke–Johnson potential, a semilocal stand-in for a hybrid", "method": {"name": "the mBJ potential, starting from the crystal as relaxed in r²SCAN", "program": "VASP 6.6.1", "run_in": "mBJ", "in_general": "Tran and Blaha's potential (2009) is made for gaps. It is self-consistent on the ground state's structure and magnetic order, without spin–orbit coupling. In our tests against measured gaps, it erred by 0.2 eV without bias for 29 common s–p semiconductors, where r²SCAN was 0.55 too low. mBJ averaged 0.7 too low for wide-gap insulators, 0.4 for empty d shells and 1.3 for copper(I). Open d shells can be far off. VASP gives the potential and its levels, and our own scripts find the band edges.", "caveats": ["The authors of mBJ fitted its two parameters to the measured band gaps of 23 solids, and this crystal may have been among them."]}, "structure": {"cell": {"a": 5.725}, "sites": [["Si", "4a", 0, 0, 0], ["P", "8c", 0.3914, 0.3914, 0.3914]], "relaxed_in": "r²SCAN", "starting_structure": "a measured one from the Crystallography Open Database"}, "values": {"band_gap_in_mBJ_in_eV": 0, "excess_of_the_least_direct_gap_over_the_band_gap_in_mBJ_in_eV": null}, "notes_on_the_results": {"notes": ["Band gap in mBJ, by VASP, on the structure that r²SCAN gave: none, as the valence and conduction bands overlap, by at least 0.30 eV. The valence bands' top is at a point near k = (0.41, 0, 0), and the conduction bands' bottom at R. Here k is in the reciprocal axes of the conventional cell.", "The potential's strength c, which follows from the cell's mean of |∇ρ|/ρ, is 1.12. Becke and Johnson's own potential has c = 1.", "Band gap in r²SCAN itself, by our DFT code in the ground state: none, as the valence and conduction bands overlap, by at least 0.62 eV. The valence bands' top is at a point near k = (0.36, 0, 0), and the conduction bands' bottom at R."]}, "run_times": {"this_calculation": ["VASP, mBJ ground state and band-edge search (12 atoms, 128 k-points): 2.0 min on 16 vCPUs (AMD EPYC)."]}}